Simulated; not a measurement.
{"formula": "Ca2YAgAu2In3", "space_group": "Amm2", "property": "plasma frequency and Fermi velocity", "method": {"name": "r²SCAN", "program": "The DFT code and BoltzTraP2 26.3.1", "known_error": "In our tests on 28 metals, its plasma frequencies missed the measured ones by 13% in the median and were mostly too high, most of all in the magnets Fe and FeSn, at 1.7 and 2.6 times the measured."}, "notes": ["BoltzTraP2 interpolated the bands from 455 irreducible k-points. The sums over the Fermi surface are at 300 K, without spin–orbit coupling. The plasma frequency is Drude's, unscreened. All electrons are taken to have one mean free path λ, which isn't calculated. Correlations that make electrons heavier are left out."], "values": {"plasma_frequency_eV": 3.88, "rms_fermi_velocity_1e5_m_per_s": 4.63, "resistivity_times_mean_free_path_1e-16_ohm_m2": 18.0, "lowest_plasma_frequency_eV": 3.08, "highest_plasma_frequency_eV": 5.03, "resistivity_times_mean_free_path_along_best_axis_1e-16_ohm_m2": 11.3, "resistivity_times_mean_free_path_along_worst_axis_1e-16_ohm_m2": 26.8}, "structure": {"cell": {"a": 3.876, "b": 13.671, "c": 7.927}, "sites": [["Ca", "4d", 0, 0.2025, 0], ["Y", "2a", 0, 0, 0.3896], ["Ag", "2a", 0, 0, 0.7949], ["Au", "4e", 0.5, 0.1639, 0.3001], ["In", "2b", 0.5, 0, 0.0595], ["In", "4e", 0.5, 0.1329, 0.6657]], "relaxed_in": "r²SCAN", "starting_structure": "a calculated one from the Open Quantum Materials Database"}, "ground_state": {"method": "r²SCAN", "program": "dft", "energy_above_hull_meV_per_atom": 8, "magnetic_order": "none"}, "notes_on_the_results": {"notes": ["The plasma frequency is 5.03 eV along a, 3.23 along b and 3.08 along c, with a root mean square of 3.88. On their own k-mesh, these sums have 0.63 states per eV and atom at the Fermi level.", "The resistivity times λ is 11.3 × 10⁻¹⁶ Ω m² along a, 24.5 along b and 26.8 along c, with a harmonic mean of 18.0."]}, "run_times": {"this_property": ["r²SCAN single point with band energies (9 atoms, 224 k-points, bands at 73 k-points): 42 s on 4 vCPUs (AMD EPYC).", "r²SCAN single point with band energies, 4 runs (9 atoms, 224 k-points): from 15 s (bands at 189 k-points) to 34 s (bands at 320 k-points) on 16 vCPUs (AMD EPYC), summing to 1.8 min.", "BoltzTraP2, band interpolation and Boltzmann transport, 3 runs (9 atoms, 6 bands): from 7 s (73 irreducible k-points) to 13 s (455 irreducible k-points) on 4 vCPUs (Intel Xeon), summing to 29 s.", "Together these used 34 vCPU-minutes."]}}